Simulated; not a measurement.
{"fragment": "cyclo[CCHCHCHCH]", "formula": "C5H4", "face": "Ru(10-15)", "about": "Part of a network of reactions for the thermal atomic layer deposition of Ru on itself. The slab was cut from the crystal at rev-vdW-DF2's lattice (a = 2.711, c = 4.276 Å), and is 7.2 Å thick, with its lowest 50% of atoms held. It has narrow (0001) terraces, between steps of both close-packed sorts. In rev-vdW-DF2's tests of this slab with Cl, CO and an adatom, a finer k-mesh than the energies' moved an energy of adsorption by up to 0.01 eV (0.6%), a wider cell (where the site was the same) by 0.01 eV (0.6%), and more held layers by 0.13 eV (7.0%), where the percentages are of those energies' mean size.", "method": "Plane-wave PAW DFT. rev-vdW-DF2 made the structures and vibrations, from starts that learned potentials proposed, and r²SCAN+rVV10, optB88-vdW and RPBE are single points on those structures. optB88-vdW is close kin to rev-vdW-DF2, so their agreement shows little, and RPBE has no dispersion, so it binds large fragments too weakly. A star marks what is adsorbed. Each fragment is alone in its cell on a clean face, where a film that grows is crowded and rough. Energies are electronic, with no zero-point energy unless they say so. The slab is Ru80, with its lowest 40 atoms held, in a cell of 1.35 nm² by 22.5 Å, with a dipole correction. Its k-mesh is 2×2 shifted for structures and 3×3 for energies, which are extrapolated from a Gaussian smearing of 0.2 eV. Each energy had a search for lower electronic states. rev-vdW-DF2's also tested for a magnet, and the other methods have spin only where it found one. Free molecules and solids were relaxed in rev-vdW-DF2 too, in cells and meshes of their own, and each method has one cutoff for them and the slab. Atoms count as bonded within 1.22 times the sum of their covalent radii plus 0.1 Å, and hollows of different stacking aren't told apart. Wavenumbers are with the slab held still, so by the reduced mass the stretch of a bond to one of its atoms is too low, by up to about half where that atom is much the lighter.", "search": "The learned potential PET-MAD relaxed 112 starts, which were made by docking it at random sites. It then tried 96 changes to the lowest. Another learned potential relaxed 144 more starts. DFT relaxed 4 of the proposed structures.", "known_errors": ["Against 9 binding energies of H, O and small molecules on Ru, Rh and Ir, derived from measurements, the mean absolute error was 0.33 eV (29% of the mean size) in rev-vdW-DF2, 0.49 (43%) in r²SCAN+rVV10, 0.33 (29%) in optB88-vdW and 0.29 (25%) in RPBE. In rev-vdW-DF2, all of them were too strong. RPBE's error is mostly that of NH₃ and two alkanes, which it binds too weakly or not at all. In rev-vdW-DF2, 7 differences between them of over 0.2 eV (0.61 on average) were 25% off, and 100% had the right sign. So rev-vdW-DF2 missed our pass mark (0.2 eV and 25%, with differences under 50% off and 85% right in sign). Trends between faces are barely tested. No measured case had a halogen, a precursor or a large ligand, or was on Mo or a compound.", "A random 75 early fragments were searched again, about three times as hard and from another seed. In rev-vdW-DF2 that found a state over 0.1 eV lower (3% of a mean formation energy) in 6 of them, by at most 0.8 eV. The larger ones among them had had about 50 to 65 starts on PET-MAD, where later ones have 112."], "first_starts_that_became_something_else_on_PET-MAD": {"cyclo[CCHCCHCH]* + H*": 1}, "formation_energy_eV": {"reaction": "5 CH4(g) → cyclo[CCHCHCHCH]* + 8 H2(g)", "rev-vdW-DF2": 3.63, "r²SCAN+rVV10": 4.06, "optB88-vdW": 3.82, "RPBE": 5.66, "range": "2.03 eV, 47% of their mean size (0.43 eV without RPBE)", "signs": "agree"}, "in_rev-vdW-DF2": {"bonded": "C to 3 Ru; C to 2 Ru (×2); C to 1 Ru (×2)", "bonds_to_the_slab_Å": {"C1–Ru(s)": [2.02, 2.42, 2.42], "C2–Ru(s)": [2.39, 2.46], "C4–Ru(s)": [2.16], "C6–Ru(s)": [2.16], "C8–Ru(s)": [2.39, 2.46]}, "own_bonds_Å": {"C1–C2": 1.47, "C2–H3": 1.09, "C2–C4": 1.46, "C4–H5": 1.09, "C4–C6": 1.46, "C6–H7": 1.09, "C1–C8": 1.47, "C6–C8": 1.46, "C8–H9": 1.09}, "bader_charge_e": -0.68, "bader_charges_e": {"C1": -0.3, "C2": -0.17, "H3": 0.06, "C4": -0.14, "H5": 0.06, "C6": -0.14, "H7": 0.06, "C8": -0.17, "H9": 0.06}, "work_function_eV": {"clean": 4.87, "with_it": 4.52}, "d_band_centre_of_the_bonded_atoms_when_clean_eV": -1.45, "largest_move_of_a_slab_atom_Å": 0.13, "wavenumbers_cm-1": "99 175 231 251 288 359 542 559 705 714 746 759 824 829 937 958 990 1022 1081 1213 1221 1280 1304 3038 3048 3058 3061", "poses_and_their_eV_above_it_on_the_structures_mesh": [["C to 3 Ru; C to 2 Ru (×2); C to 1 Ru (×2)", 0.0], ["C to 2 Ru; C to 1 Ru (×4)", 0.45], ["C to 2 Ru; C to 1 Ru (×4)", 0.47]], "structure_Å": "C1 0.00 0.00 0.43; C2 0.87 -1.09 0.91; H3 0.49 -2.10 1.12; C4 1.97 -0.53 1.66; H5 2.47 -1.06 2.48; C6 1.82 0.93 1.67; H7 2.20 1.55 2.48; C8 0.62 1.25 0.91; H9 0.04 2.15 1.13; Ru(s) 0.45 1.42 -1.47; Ru(s) 0.74 -1.30 -1.47; Ru(s) -1.69 -0.18 -0.67; Ru(s) 3.11 -1.01 -0.10; Ru(s) 2.82 1.66 -0.10"}, "run_times": ["a search for a fragment's poses with the learned potential PET-MAD (89 atoms): 501 s on 16 vCPUs (AMD EPYC).", "relaxations with a learned potential, and not DFT (89 atoms): 18 s on one shared H100.", "rev-vdW-DF2 relaxation of a slab, 5 runs (80 to 89 atoms): 45 to 194 s each on 16 vCPUs (AMD EPYC, Intel Xeon).", "rev-vdW-DF2 single point on a slab, with a search for lower electronic states, 3 runs (80 to 89 atoms): 29 to 583 s each on 16 vCPUs (AMD EPYC, Intel Xeon).", "r²SCAN+rVV10 single point on a slab, with a search for lower electronic states, 2 runs (80 to 89 atoms): 156 to 335 s each on 16 vCPUs (AMD EPYC).", "optB88-vdW single point on a slab, with a search for lower electronic states, 2 runs (80 to 89 atoms): 54 to 126 s each on 16 vCPUs (AMD EPYC).", "RPBE single point on a slab, with a search for lower electronic states, 2 runs (80 to 89 atoms): 37 to 133 s each on 16 vCPUs (AMD EPYC, Intel Xeon).", "rev-vdW-DF2 force constants of an adsorbate by finite differences in the DFT code, 2 runs (89 atoms): 463 to 917 s each on 16 vCPUs (AMD EPYC, Intel Xeon)."]}